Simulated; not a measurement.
{"formula": "Zn2PtO4", "space_group": "P4_322", "property": "electric field gradients and quadrupole couplings", "method": {"name": "r²SCAN", "program": "dft", "known_error": "In our tests on 74 crystals, 83 quadrupole couplings of various elements lay typically 10% from the measured ones, and within 25% four times in five, though small ones can be far off."}, "notes": ["The gradients are for atoms at rest. Vzz is the tensor's principal value of largest size. A coupling is the size of eQVzz/h, for the isotope's tabulated quadrupole moment Q (Stone, IAEA, INDC(NDS)-0833, 2021). A site's number counts its element's sites in the structure's order.", "Spin–orbit coupling is left out, which can move the gradients at and beside Pt. In our tests it moved some heavy elements' by next to nothing, and Bi's in Bi₂Se₃ by over half.", "The remaining notes are on the crystal's structure and ground state.", "The gap of an oxide of Zn, Cd, In or tetravalent Sn in r²SCAN is often half the real one."], "values": {"sites": {"Zn1": {"Vzz_1e21_V_per_m2": 1.4, "asymmetry": 0.34, "Vzz_axis": "at right angles to c", "isotope": "67Zn", "quadrupole_coupling_size_MHz": 4.12, "highest_NQR_line_MHz": 1.21}, "Zn2": {"Vzz_1e21_V_per_m2": -2.8, "asymmetry": 0.65, "Vzz_axis": "at 35° to its shortest bond (to O)", "isotope": "67Zn", "quadrupole_coupling_size_MHz": 8.26, "highest_NQR_line_MHz": 2.32}, "Pt": {"Vzz_1e21_V_per_m2": null}, "O1": {"Vzz_1e21_V_per_m2": 10.3, "asymmetry": 0.49, "isotope": "17O", "quadrupole_coupling_size_MHz": 6.36, "highest_NQR_line_MHz": 1.83}, "O2": {"Vzz_1e21_V_per_m2": -9.96, "asymmetry": 0.29, "isotope": "17O", "quadrupole_coupling_size_MHz": 6.16, "highest_NQR_line_MHz": 1.82}}}, "structure": {"cell": {"a": 6.051, "c": 8.512}, "sites": [["Zn", "4a", 0, 0.2298, 0], ["Zn", "4c", 0.2529, 0.2529, 0.625], ["Pt", "4b", 0.5, 0.2449, 0], ["O", "8d", 0.0148, 0.2609, 0.2442], ["O", "8d", 0.2554, 0.4775, 0.013]], "relaxed_in": "r²SCAN", "starting_structure": "a guess, made by putting other elements into another crystal's structure, and relaxing or resizing it with learned potentials"}, "ground_state": {"method": "r²SCAN", "program": "dft", "energy_above_hull_meV_per_atom": 0, "magnetic_order": "none"}, "notes_on_the_results": {"notes": ["In 10²¹ V/m², Vzz comes out as +4.32 (asymmetry 0.20) at Pt. That isn't given as a value, since it's what is left of large parts that cancel, on which our codes have disagreed."]}, "run_times": {"this_property": ["r²SCAN single point with electric field gradients (28 atoms, 108 k-points): 45 s on 4 vCPUs (AMD EPYC)."]}}